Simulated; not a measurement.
{"formula": "Sr2Co12P7", "space_group": "P-6", "property": "magnetic ground state among collinear orders", "method": {"name": "r²SCAN", "program": "dft", "known_error": "On metals of V to Ni other than oxides and halides in our tests, it told rightly whether a magnet has a net moment or is an antiferromagnet in 82 of 96, made strong magnets' net moments 14% too large on average, and gave moments to 13 of 22 that have no magnetic order. Its competing phases and elements may have used any of our builds. Put on one zero, their energies agreed within 0.13 meV per atom in nine of ten, but about one magnetic run in fifty ended in another state."}, "notes": ["The moments are spins alone, and a site's is that within a sphere whose radius is about 0.4 of its atom's shortest bond.", "A label such as Co1 counts that element's sites, in the structure's order.", "The polarisation is averaged over about 0.1 eV.", "Moments that are too large can reverse the polarisation's sign, as they do in iron.", "r²SCAN puts the magnetic metals Cr, Fe and Co too low in energy beside many of their compounds, so one that has been made can seem unstable, most of all where that element is among its competing phases.", "In our tests r²SCAN made most magnetic metals' net moments too large, a few by over half. A weak moment can be several times too large, and even a large one may not be real."], "caution": "Some of these results are doubtful; see the notes after them.", "structure": {"cell": {"a": 9.048, "c": 3.652}, "sites": [["Sr", "1a", 0, 0, 0], ["Sr", "1d", "1/3", "2/3", 0.5], ["Co", "3j", 0.0903, 0.3891, 0], ["Co", "3j", 0.3969, 0.2158, 0], ["Co", "3k", 0.0478, 0.7604, 0.5], ["Co", "3k", 0.5522, 0.1301, 0.5], ["P", "1e", "2/3", "1/3", 0], ["P", "3j", 0.0739, 0.6364, 0], ["P", "3k", 0.2711, 0.0425, 0.5]], "relaxed_in": "r²SCAN", "starting_structure": "a guess, made by putting other elements into another crystal's structure, and relaxing or resizing it with learned potentials"}, "values": {"magnetic_order": "ferromagnetic", "kind_of_order_is_decided_in_this_method": true, "net_moment_μB_per_formula_unit": 7.89, "magnetisation_T": 0.36, "site_moments_μB": {"Co1": 0.92, "Co2": 0.45, "Co3": 0.15, "Co4": 1.4}, "spin_polarisation_at_fermi_level_percent": 25, "list_of_orders": [{"order": "parallel spins (0.9 to 1.4 μB on only 2/3 of the Co)", "energy_meV_per_magnetic_atom": 0}, {"order": "spins opposed in 2/3 of the Co3–Co4 pairs at 2.65 Å, none of the Co1–Co3 pairs at 2.69 Å and none of the Co1–Co4 pairs at 2.83 Å", "energy_meV_per_magnetic_atom": 19.3}, {"order": "spins opposed in half of the Co3–Co4 pairs at 2.65 Å, none of the Co1–Co3 pairs at 2.69 Å and none of the Co1–Co4 pairs at 2.83 Å (0.4 to 1.4 μB on only 8/9 of the Co)", "energy_meV_per_magnetic_atom": 67}, {"order": "spins opposed in all of the Co3–Co4 pairs at 2.65 Å (0.5 to 1.5 μB on only 2/3 of the Co)", "energy_meV_per_magnetic_atom": 85}]}, "ground_state": {"method": "r²SCAN", "program": "dft", "energy_above_hull_meV_per_atom": 66}, "notes_on_the_results": {"notes": ["By their coarse meshes of k-points, the list's energies can be several meV off.", "This is the lowest state found from 12 collinear starts. The list's distances and energies, per magnetic atom, are from rougher runs with fewer k-points, on the structure relaxed from parallel spins. With the two compared states relaxed and with the full k-points, the best other state lies 18.6 meV per magnetic atom higher. The list leaves out further states, from +85 up. The atoms that count as magnetic here are half of the Co."]}}